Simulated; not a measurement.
{"formula": "Sr4AgAu2", "space_group": "Cm", "property": "plasma frequency and Fermi velocity", "method": {"name": "r²SCAN", "program": "The DFT code and BoltzTraP2 26.3.1", "known_error": "In our tests on 28 metals, its plasma frequencies missed the measured ones by 13% in the median and were mostly too high, most of all in the magnets Fe and FeSn, at 1.7 and 2.6 times the measured."}, "notes": ["BoltzTraP2 interpolated the bands from 953 irreducible k-points. The sums over the Fermi surface are at 300 K, without spin–orbit coupling. The plasma frequency is Drude's, unscreened. All electrons are taken to have one mean free path λ, which isn't calculated. Correlations that make electrons heavier are left out."], "structure": {"cell": {"a": 12.499, "b": 9.565, "c": 8.493, "beta": 109.41}, "sites": [["Sr", "2a", 0, 0, 0], ["Sr", "2a", 0.0047, 0, 0.5102], ["Sr", "2a", 0.493, 0, 0.9951], ["Sr", "2a", 0.4983, 0, 0.5078], ["Sr", "4b", 0.2217, 0.2444, 0.8634], ["Sr", "4b", 0.2356, 0.2445, 0.3678], ["Ag", "2a", 0.7829, 0, 0.145], ["Ag", "2a", 0.7875, 0, 0.6449], ["Au", "2a", 0.2812, 0, 0.6412], ["Au", "2a", 0.2823, 0, 0.1439], ["Au", "4b", 0.4396, 0.2532, 0.7246]], "relaxed_in": "r²SCAN", "starting_structure": "a calculated one from the Alexandria database"}, "values": {"plasma_frequency_eV": 2.41, "rms_fermi_velocity_1e5_m_per_s": 3.42, "resistivity_times_mean_free_path_1e-16_ohm_m2": 31.3, "lowest_plasma_frequency_eV": 2.19, "highest_plasma_frequency_eV": 2.68, "resistivity_times_mean_free_path_along_best_axis_1e-16_ohm_m2": 26.4, "resistivity_times_mean_free_path_along_worst_axis_1e-16_ohm_m2": 38.5}, "ground_state": {"method": "r²SCAN", "program": "dft", "energy_above_hull_meV_per_atom": 30, "magnetic_order": "none"}, "notes_on_the_results": {"notes": ["The plasma frequency is 2.68 eV along b, 2.32 at 8° from the normal to the ab plane and 2.19 at 8° from a, with a root mean square of 2.41. On their own k-mesh, these sums have 0.65 states per eV and atom at the Fermi level.", "The resistivity times λ is 26.4 × 10⁻¹⁶ Ω m² along b, 31.4 at 5° from the normal to the ab plane and 38.5 at 5° from a, with a harmonic mean of 31.3."]}, "run_times": {"this_property": ["r²SCAN single point with band energies, 7 runs (14 atoms, 100 k-points): from 26 s (bands at 48 k-points) to 2.0 min (bands at 953 k-points) on 16 vCPUs, summing to 7.8 min.", "BoltzTraP2, band interpolation and Boltzmann transport, 4 runs (14 atoms, 7 bands): from 4 s (48 irreducible k-points) to 7 s (953 irreducible k-points) on 4 vCPUs (AMD EPYC), summing to 20 s.", "Together these used 2.1 vCPU-hours."]}}